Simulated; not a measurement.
{"property": "binding energies and charge levels of a defect pair", "host": "4H-SiC", "formula": "SiC", "space_group": "P6_3mc", "defect": "Be on a site of Si next to Cl on a site of C", "symbol": "Be_Si–Cl_C", "method": "The defects' values and the gaps are calculated by DFT, and not measured. The main ones are the hybrid HSE06's, with r²SCAN's beside them where those were obtained. The program is the DFT code, a plane-wave PAW code, at 420 eV, with one mean-value k-point in each supercell. In every functional the cell is held at r²SCAN's lattice, and the host's sites and the distances between them are r²SCAN's. At each charge r²SCAN relaxed many starts in the small cell (sites, bonds made or broken, spins and random moves), and the best of those in the main cell. HSE06 then relaxed the best few at the charges that might be stable, with further starts where a carrier might settle on one atom. In the main cell the lowest states' energies add r²SCAN's change from that k-point to a 2×2×2 mesh. Charged cells have Kumagai and Oba's correction (Phys. Rev. B 89, 195205), by our own code, with the static permittivity. Band edges are the perfect crystal's in the same functional, a hybrid's from a coarse mesh plus r²SCAN's change to a fine one, and they aren't shifted to the measured gap. As a check of the size, r²SCAN's lowest structures were relaxed again in the large cell. There is no spin–orbit coupling, dispersion term or vibrational energy. Each run's spin is collinear and fixed. Open shells with no net spin were tried only on dangling bonds in a covalent crystal, or where some moments had turned over by themselves. Holes on separate anions were mostly tried only with parallel spins, so their net spin is undecided.", "known_error": "Against 60 measured levels of pairs, most of them in Si and none a deep one in an oxide, this method's HSE06 missed by 0.09 eV on average and by at most 0.42, so close levels or spins may be in the wrong order, and 14 of the 60 came out metastable or at or beyond a band's edge. Against 18 measured binding energies HSE06 missed by 0.21 eV on average and by at most 0.74, nearly always binding too strongly. Other functionals' values weren't checked against measurements. Levels in wide-gap oxides and nitrides are probably less sure, since they move with the share of exact exchange. The large cell moved about 95% of r²SCAN's levels and bindings by 0.09 eV or less, though it tends to move a layered host's further. Searching 61 defects again, with three times the random moves, found a lower state in HSE06 for 5 of them, by 0.2 to 0.5 eV, and at 7 of 183 stable charges.", "definitions": "The two parts are nearest neighbours of their kinds of site, and an interstitial lies beside its partner or on an atom beside it. A binding energy is the separate parts' energy less the pair's, so it's positive where they attract. At a fixed charge the parts share it in the cheapest way that their counted states allow, which may leave a hole (h⁺) or an electron (e⁻) to the crystal. At a given Fermi level each has its own stable charge, and electrons come and go at that level. A neutral defect is the lowest of its neutral state and its charged ones with their carriers given to the crystal, at the band's edge or self-trapped. Each charge has the lowest sites, shape and spin that were found for it, so a level may join states on unlike sites. Levels are thermodynamic. Stable charges, structures and unlabelled values are HSE06's. A level at or just beyond an edge is of a localised state, and may lie inside the real gap, above all where HSE06's is too narrow. Another functional's values are for the same charges, from its own valence band, and may lie outside its own gap. They're left out where no such state was obtained in it, or its lowest isn't counted. A state isn't counted if a carrier has over 30% of its weight spread on the far half of the atoms, so shallow, hydrogen-like levels are missing, and such a donor or acceptor shows as charged across the gap. Nor is one in which the host breaks down at an extreme charge, by joining its anions with more holes than the parts bring or by further atoms leaving their sites, though most that have a milder charge's shape do count, as do most pairs with v_O at +2. Such states weren't searched in full. A state's energy is its cell's less the perfect cell's, with its electrons exchanged at the valence band's top and no reservoir for its atoms. Its nearest atoms are in Å from its middle. An atom's moment is the spin in its share of the cell, which can be a neighbour's dangling bond's. A small v is a vacancy.", "notes_with_values_in_HSE06_unless_they_name_another_method": ["Some of these results are doubtful; see the notes after them."], "band_gap_eV": {"HSE06": 3.14, "r2SCAN": 2.6}, "binding_energies": {"at_fixed_charge": [{"reaction": "Be_Si(-2) + Cl_C(+3) → Be_Si–Cl_C(+1)", "binding_eV": {"HSE06": 4.51, "r2SCAN": 4.47, "r2SCAN_in_the_large_cell": 4.39}}, {"reaction": "Be_Si(-2) + Cl_C(+2) → Be_Si–Cl_C(0)", "binding_eV": {"HSE06": 3.72, "r2SCAN": 3.68, "r2SCAN_in_the_large_cell": 3.65}}, {"reaction": "Be_Si(-2) + Cl_C(+1) → Be_Si–Cl_C(-1)", "binding_eV": {"HSE06": 3.06, "r2SCAN": 3.02, "r2SCAN_in_the_large_cell": 3.0}}], "by_fermi_level_in_HSE06": [{"fermi_level": "the valence band's top", "reaction": "Be_Si(0) + Cl_C(+3) + 2 e⁻ → Be_Si–Cl_C(+1)", "binding_eV": {"HSE06": 3.03}}, {"fermi_level": "mid-gap", "reaction": "Be_Si(-2) + Cl_C(+3) → Be_Si–Cl_C(+1)", "binding_eV": {"HSE06": 4.51}}, {"fermi_level": "the conduction band's bottom", "reaction": "Be_Si(-2) + Cl_C(-1) → Be_Si–Cl_C(-1) + 2 e⁻", "binding_eV": {"HSE06": 2.11}}], "between_neutral_defects_in_HSE06": {"binding_eV": {"HSE06": 6.95}, "with_their_carriers_in_the_crystal": []}, "further_apart_in_r2SCAN": {"charge": 1, "about": "Some pairings beyond nearest neighbours, on the nearest pair's kinds of site, each relaxed once at its spin, with no search. A negative energy means that it's bound more strongly.", "pairings": [{"sites_apart_Å": 3.61, "energy_above_the_nearest_pair_eV": {"r2SCAN": 2.13}}]}}, "stable_charges_in_HSE06": [1, 0, -1], "charge_transition_levels": [{"transition": "(+1/0)", "above_valence_band_eV": {"HSE06": 2.61, "r2SCAN": 2.11, "r2SCAN_in_the_large_cell": 2.07}, "below_conduction_band_in_HSE06_eV": 0.53}, {"transition": "(0/-1)", "above_valence_band_eV": {"HSE06": 2.84, "r2SCAN": 2.43, "r2SCAN_in_the_large_cell": 2.42}, "below_conduction_band_in_HSE06_eV": 0.3}], "parts_alone": {"Be_Si": {"stable_charges_in_HSE06": [0, -1, -2], "charge_transition_levels": [{"transition": "(0/-1)", "above_valence_band_eV": {"HSE06": 0.35, "r2SCAN": 0.15, "r2SCAN_in_the_large_cell": 0.17}, "below_conduction_band_in_HSE06_eV": 2.79}, {"transition": "(-1/-2)", "above_valence_band_eV": {"HSE06": 1.13, "r2SCAN": 0.82, "r2SCAN_in_the_large_cell": 0.81}, "below_conduction_band_in_HSE06_eV": 2.01}]}, "Cl_C": {"stable_charges_in_HSE06": [3, 2, 1, 0, -1], "charge_transition_levels": [{"transition": "(+3/+2)", "above_valence_band_eV": {"HSE06": 1.83, "r2SCAN": 1.32, "r2SCAN_in_the_large_cell": 1.33}, "below_conduction_band_in_HSE06_eV": 1.31}, {"transition": "(+2/+1)", "above_valence_band_eV": {"HSE06": 2.19, "r2SCAN": 1.77, "r2SCAN_in_the_large_cell": 1.77}, "below_conduction_band_in_HSE06_eV": 0.95}, {"transition": "(+1/0)", "above_valence_band_eV": {"HSE06": 2.52, "r2SCAN": 2.04, "r2SCAN_in_the_large_cell": 2.02}, "below_conduction_band_in_HSE06_eV": 0.62}, {"transition": "(0/-1)", "above_valence_band_eV": {"HSE06": 2.81, "r2SCAN": 2.4, "r2SCAN_in_the_large_cell": 2.4}, "below_conduction_band_in_HSE06_eV": 0.33}]}}, "states": [{"method": "HSE06, with r²SCAN's change to the finer mesh in its energy", "charge": 3, "stable_for_fermi_levels_eV": null, "net_spin_μB": 0, "structure": "One Be lies 0.52 Å from a 4-fold site of Si, with 3 C at 1.76 to 1.94 Å and 1 Cl at 2.29 Å. One Cl lies on a 4-fold site of C, with 3 Si at 2.26 to 2.27 Å and 1 Be at 2.29 Å. Those two atoms are 2.29 Å apart.", "energy_eV": {"HSE06": -282.738}, "of_which_Kumagai_Oba_correction_eV": 1.278}, {"method": "HSE06, with r²SCAN's change to the finer mesh in its energy", "charge": 2, "stable_for_fermi_levels_eV": null, "net_spin_μB": 1, "structure": "One Cl lies on a 4-fold site of C, with 1 Be at 2.22 Å and 3 Si at 2.26 to 2.31 Å. One Be lies 0.42 Å from a 4-fold site of Si, with 3 C at 1.75 to 2.00 Å and 1 Cl at 2.22 Å. Those two atoms are 2.22 Å apart. Its largest moments, in μB, are 0.39 on C.", "energy_eV": {"HSE06": -283.627}, "of_which_Kumagai_Oba_correction_eV": 0.62}, {"method": "HSE06, with r²SCAN's change to the finer mesh in its energy", "charge": 1, "stable_for_fermi_levels_eV": [0.0, 2.61], "net_spin_μB": 0, "structure": "One Cl lies on a 4-fold site of C, with 1 Be at 2.25 Å and 3 Si at 2.25 to 2.30 Å. One Be lies 0.42 Å from a 4-fold site of Si, with 3 C at 1.80 to 1.81 Å and 1 Cl at 2.25 Å. Those two atoms are 2.25 Å apart.", "energy_eV": {"HSE06": -284.019}, "of_which_Kumagai_Oba_correction_eV": 0.157, "nearest_atoms": ["Cl 0.00 -1.05 -0.40", "Be 0.00 1.05 0.40", "C 1.55 1.56 -0.37", "C -1.55 1.56 -0.38", "C 0.00 0.67 2.16", "Si -1.81 -2.16 0.36", "Si 1.81 -2.15 0.36", "Si 0.00 -1.11 -2.69"], "next_state_found": {"method": "HSE06, with r²SCAN's change to the finer mesh in its energy", "higher_by_eV": {"HSE06": 0.04}, "net_spin_μB": 0, "structure": "One Be lies 0.43 Å from a 4-fold site of Si, with 3 C at 1.80 Å and 1 Cl at 2.24 Å. One Cl lies on a 4-fold site of C, with 1 Be at 2.24 Å and 3 Si at 2.25 to 2.27 Å. Those two atoms are 2.24 Å apart."}}, {"method": "HSE06, with r²SCAN's change to the finer mesh in its energy", "charge": 0, "stable_for_fermi_levels_eV": [2.61, 2.84], "net_spin_μB": 1, "structure": "One Cl lies on a 4-fold site of C, with 3 Si at 2.21 to 2.51 Å and 1 Be at 2.23 Å. One Be lies 0.41 Å from a 4-fold site of Si, with 3 C at 1.80 to 1.81 Å and 1 Cl at 2.23 Å. Those two atoms are 2.23 Å apart. Its largest moments, in μB, are 0.32 on Si.", "energy_eV": {"HSE06": -281.406}, "of_which_Kumagai_Oba_correction_eV": 0, "nearest_atoms": ["Cl 0.91 0.52 -0.37", "Be -0.91 -0.52 0.37", "C -2.14 0.55 -0.39", "C -0.59 -2.13 -0.39", "C -0.59 -0.34 2.14", "Si 2.74 -0.48 0.34", "Si 0.95 0.55 -2.59", "Si 0.96 2.89 0.44"]}, {"method": "HSE06, with r²SCAN's change to the finer mesh in its energy", "charge": -1, "stable_for_fermi_levels_eV": [2.84, 3.14], "net_spin_μB": 0, "structure": "One Be lies 0.40 Å from a 4-fold site of Si, with 3 C at 1.80 to 1.81 Å and 1 Cl at 2.22 Å. One Cl lies on a 4-fold site of C, with 3 Si at 2.20 to 2.64 Å and 1 Be at 2.22 Å. Those two atoms are 2.22 Å apart. Of the host's other atoms, these have drawn together: Si–Si from 3.08 to 2.47 Å, Si–Si from 3.08 to 2.48 Å and Si–Si from 3.08 to 2.49 Å.", "energy_eV": {"HSE06": -278.561}, "of_which_Kumagai_Oba_correction_eV": 0.118, "nearest_atoms": ["Be -0.91 -0.52 0.37", "Cl 0.91 0.52 -0.37", "C -2.15 0.55 -0.38", "C -0.60 -2.14 -0.38", "C -0.60 -0.35 2.14", "Si 0.94 0.55 -2.57", "Si 2.73 -0.48 0.34", "Si 0.95 3.02 0.50"], "next_state_found": {"method": "HSE06, with r²SCAN's change to the finer mesh in its energy", "higher_by_eV": {"HSE06": 0.14}, "net_spin_μB": 0, "structure": "One Be lies 0.38 Å from a 4-fold site of Si, with 3 C at 1.80 to 1.82 Å and 1 Cl at 2.23 Å. One Cl lies on a 4-fold site of C, with 3 Si at 2.20 to 2.65 Å and 1 Be at 2.23 Å. Those two atoms are 2.23 Å apart. Of the host's other atoms, these have drawn together: Si–Si from 3.08 to 2.45 Å and Si–Si from 3.08 to 2.46 Å."}}, {"method": "HSE06, with r²SCAN's change to the finer mesh in its energy", "charge": -2, "stable_for_fermi_levels_eV": null, "net_spin_μB": 1, "structure": "One Be lies 0.36 Å from a 4-fold site of Si, with 3 C at 1.81 to 1.82 Å and 1 Cl at 2.19 Å. One Cl lies on a 4-fold site of C, with 3 Si at 2.14 to 2.62 Å and 1 Be at 2.19 Å. Those two atoms are 2.19 Å apart. Of the host's other atoms, these have drawn together: Si–Si from 3.08 to 2.48 Å, Si–Si from 3.08 to 2.49 Å and Si–Si from 3.08 to 2.50 Å. Its largest moments, in μB, are 0.30 on Si.", "energy_eV": {"HSE06": -275.251}, "of_which_Kumagai_Oba_correction_eV": 0.525}, {"method": "HSE06, with r²SCAN's change to the finer mesh in its energy", "charge": -3, "stable_for_fermi_levels_eV": null, "net_spin_μB": 0, "structure": "One Be lies 0.34 Å from a 4-fold site of Si, with 3 C at 1.82 Å and 1 Cl at 2.17 Å. One Cl lies on a 4-fold site of C, with 3 Si at 2.11 to 2.63 Å and 1 Be at 2.17 Å. Those two atoms are 2.17 Å apart. Of the host's other atoms, these have drawn together: Si–Si from 3.08 to 2.49 Å, Si–Si from 3.08 to 2.50 Å, Si–Si from 3.08 to 2.50 Å, Si–Si from 3.08 to 2.50 Å and Si–Si from 3.08 to 2.49 Å, and 1 more pairs.", "energy_eV": {"HSE06": -271.748}, "of_which_Kumagai_Oba_correction_eV": 1.223}], "search": {"charges_tried": [-3, -2, -1, 0, 1, 2, 3], "r2SCAN_relaxations_in_the_small_cell": 381, "r2SCAN_relaxations_in_the_main_cell": 41, "HSE06_relaxations": 22}, "host_crystal": {"lattice": "relaxed in r²SCAN", "primitive_cell_Å": ["3.0775 0.0000 0.0000", "-1.5388 2.6652 0.0000", "0.0000 0.0000 10.0765"], "atoms_Å": ["Si 0.0000 0.0000 10.0762", "Si 0.0000 0.0000 5.0380", "Si 0.0000 1.7768 2.5194", "Si 1.5388 0.8884 7.5577", "C 0.0000 0.0000 1.8885", "C 0.0000 0.0000 6.9268", "C 0.0000 1.7768 4.4143", "C 1.5388 0.8884 9.4526"], "static_permittivity_in_r2SCAN_xx_yy_zz": [9.7, 9.7, 10.4], "supercells": {"small": {"atoms": 96, "nearest_image_Å": 10.7}, "main": {"atoms": 160, "nearest_image_Å": 12.3, "matrix": [[0, 4, 0], [2, -1, -1], [-5, -2, 0]], "k_point": [0.188, 0.145, 0.25]}, "large": {"atoms": 320, "nearest_image_Å": 15.9}}}, "notes_on_the_results": {"notes_with_values_in_HSE06_unless_they_name_another_method": ["Be_Si(0) has another spin within 0.1 eV, so its spin is undecided.", "Cl_C(+1) has another spin within 0.1 eV, so its spin is undecided."]}, "run_times": ["search of many r²SCAN relaxations, four at a time, in the small cell, 12 runs (96 atoms): 325 to 1,208 s each on 16 vCPUs (AMD EPYC).", "r²SCAN relaxation, in the main cell, 43 runs: 28 to 129 s each on 8 vCPUs (AMD EPYC, Intel Xeon).", "HSE06 band edges, in the primitive cell (8 atoms): 8 s on 32 vCPUs (AMD EPYC).", "r²SCAN band edges, in the primitive cell, 2 runs (8 atoms): 6 to 10 s each on 32 vCPUs (AMD EPYC).", "HSE06 relaxation, in the main cell, 23 runs: 5 to 11 s each on one H100.", "r²SCAN single point, in the main cell on 2×2×2 k-points, 33 runs: 30 to 87 s each on 16 vCPUs (AMD EPYC, Intel Xeon).", "r²SCAN single point, in the main cell, 14 runs: 19 to 47 s each on 8 vCPUs (AMD EPYC).", "r²SCAN relaxation, in the large cell: 31 s on 32 vCPUs (AMD EPYC).", "r²SCAN relaxation, in the large cell, 4 runs: 5 to 9 s each on one H100."]}